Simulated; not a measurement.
{"formula": "Ca2NiZn3Ga4", "space_group": "P-4m2", "property": "electric field gradients and quadrupole couplings", "method": {"name": "r²SCAN", "program": "dft", "known_error": "In our tests on 74 crystals, 83 quadrupole couplings of various elements lay typically 10% from the measured ones, and within 25% four times in five, though small ones can be far off."}, "notes": ["The gradients are for atoms at rest. Vzz is the tensor's principal value of largest size. A coupling is the size of eQVzz/h, for the isotope's tabulated quadrupole moment Q (Stone, IAEA, INDC(NDS)-0833, 2021). A site's number counts its element's sites in the structure's order."], "caution": "Some of these results are doubtful; see the notes after them.", "values": {"sites": {"Ca": {"Vzz_1e21_V_per_m2": 0.68, "asymmetry": 0.75, "isotope": "43Ca", "quadrupole_coupling_size_MHz": 0.674, "highest_NQR_line_MHz": 0.136}, "Ni": {"Vzz_1e21_V_per_m2": null}, "Zn1": {"Vzz_1e21_V_per_m2": 0.93, "asymmetry": 0.0, "isotope": "67Zn", "quadrupole_coupling_size_MHz": 2.74, "highest_NQR_line_MHz": 0.821}, "Zn2": {"Vzz_1e21_V_per_m2": -0.86, "asymmetry": 0.49, "isotope": "67Zn", "quadrupole_coupling_size_MHz": 2.53, "highest_NQR_line_MHz": 0.729}, "Ga1": {"Vzz_1e21_V_per_m2": -4.88, "asymmetry": 0.0, "Vzz_axis": "along c", "isotope": "69Ga", "quadrupole_coupling_size_MHz": 20.2, "highest_NQR_line_MHz": 10.1}, "Ga2": {"Vzz_1e21_V_per_m2": -4.8, "asymmetry": 0.0, "Vzz_axis": "along c", "isotope": "69Ga", "quadrupole_coupling_size_MHz": 19.9, "highest_NQR_line_MHz": 9.93}, "Ga3": {"Vzz_1e21_V_per_m2": -1.64, "asymmetry": 0.15, "Vzz_axis": "at right angles to c", "isotope": "69Ga", "quadrupole_coupling_size_MHz": 6.77, "highest_NQR_line_MHz": 3.4}}}, "structure": {"cell": {"a": 4.165, "c": 10.501}, "sites": [["Ca", "2g", 0, 0.5, 0.2412], ["Ni", "1a", 0, 0, 0], ["Zn", "1b", 0.5, 0.5, 0], ["Zn", "2g", 0, 0.5, 0.642], ["Ga", "1c", 0.5, 0.5, 0.5], ["Ga", "1d", 0, 0, 0.5], ["Ga", "2g", 0, 0.5, 0.8782]], "relaxed_in": "r²SCAN", "starting_structure": "a calculated one from the Alexandria database"}, "ground_state": {"method": "r²SCAN", "program": "dft", "energy_above_hull_meV_per_atom": 69, "magnetic_order": "none"}, "notes_on_the_results": {"notes": ["In 10²¹ V/m², Vzz comes out as −0.67 (asymmetry 0.00) at Ni. That isn't given as a value, since it changes much with the k-points.", "By Löwdin's projections, Ga1's p orbital along the axis of Vzz holds 1.07 electrons, and the two across it 0.79 each on average; Ga2's p orbital along the axis of Vzz holds 1.06 electrons, and the two across it 0.80 each on average; Ga3's p orbital along the axis of Vzz holds 0.96 electrons, and the two across it 1.01 each on average. These counts move charge from anions to cations, so they compare only between sites with like neighbours, and to about 0.03 electron. In our tests such counts followed large changes of a gradient, but not always those of about 10%.", "At Ca, Zn1 and Zn2, a coarser mesh of k-points may change the gradient by up to a quarter, or by 0.04 × 10²¹ V/m² where it is small."]}, "run_times": {"this_property": ["r²SCAN single point with electric field gradients (10 atoms, 2,250 k-points): 21 s on 16 vCPUs (AMD EPYC).", "r²SCAN single point with electric field gradients (10 atoms, 968 k-points): 69 s on 4 vCPUs (Intel Xeon).", "r²SCAN single point (10 atoms, 486 k-points): 39 s on 4 vCPUs (AMD EPYC).", "Together these used 13 vCPU-minutes."]}}